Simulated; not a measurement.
{"formula": "Li3Tl2I5", "space_group": "C2/m", "property": "band gap", "method": {"name": "HSE06, without phonons or spin–orbit coupling, but for the values that name the coupling", "program": "dft", "known_error": "In our tests on ten halides of Tl or Pb, HSE06 without spin–orbit coupling missed the measured gap by 0.3 eV on average, either way."}, "notes": ["The change that spin–orbit coupling makes to the gap is from HSE06 made self-consistent with it.", "In our tests on five halides of Tl or Pb, HSE06's gap with the coupling was 0.4 to 1.0 eV narrower than the measured one.", "Coordinates of k are in the reciprocal axes of the conventional cell."], "structure": {"cell": {"a": 15.277, "b": 4.511, "c": 10.929, "beta": 117.93}, "sites": [["Li", "2a", 0, 0, 0], ["Li", "4i", 0.4333, 0, 0.6915], ["Tl", "4i", 0.1757, 0, 0.7441], ["I", "2d", 0, 0.5, 0.5], ["I", "4i", 0.1627, 0, 0.3015], ["I", "4i", 0.3914, 0, 0.0642]], "relaxed_in": "r²SCAN+rVV10", "starting_structure": "a calculated one, made by putting other elements into a structure from the Materials Project or the Crystallography Open Database and relaxing it with the learned potential PET-OMat"}, "values": {"band_gap_eV": 3.64, "gap_type": "indirect", "valence_top_at": "zone-boundary point k = (1, 0, 0)", "conduction_bottom_at": "zone-boundary point k = (0.5, 0.5, 0)", "least_direct_gap_eV": 3.75, "least_direct_gap_at": "zone-boundary point k = (1, 0, 0)", "band_gap_with_spin_orbit_eV": 3.2, "least_direct_gap_with_spin_orbit_eV": 3.3}, "ground_state": {"method": "r²SCAN+rVV10", "program": "dft", "energy_above_hull_meV_per_atom": 9, "band_gap_eV": 3.29, "band_gap_with_spin_orbit_eV": 2.84, "magnetic_order": "none"}, "run_times": {"this_property": ["HSE06 single point with band energies, 2 runs (10 atoms): 17 s (16 k-points, bands at 1 k-point) and 24 s (24 k-points, bands at 4 k-points) on 16 vCPUs (Intel Xeon).", "HSE06+SOC single point with band energies (10 atoms, 16 k-points, bands at 1 k-point): 99 s on 16 vCPUs (Intel Xeon).", "Together these used 37 vCPU-minutes."]}}